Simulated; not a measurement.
{"formula": "Bi12SiO20", "space_group": "I23", "property": "self-trapping of a carrier as a small polaron", "of": {"carrier": "electron"}, "method": {"name": "r²SCAN supercell at one k-point, searched from several distortions in PBEsol, with the carrier's self-interaction avoided by taking its energy from an orbital of the distorted, neutral cell and its forces from a run with a twentieth of it, and corrected for the cell's size", "program": "VASP 6.6.1, with our DFT code for the permittivities, and pydefect 0.10.1 for the correction", "known_error": "In 34 cases in oxides and halides, of which only three were free holes, it agreed with measurement on whether a carrier traps itself."}, "notes": ["A starting distortion around a single atom was calculated for Bi, and for no other element.", "Only a few of the crystal's bonds and sites were distorted, so a trap elsewhere isn't ruled out.", "The values leave out spin–orbit coupling.", "The remaining notes are on the crystal's structure and ground state.", "With spin–orbit coupling a gap in r²SCAN is usually too narrow, so it needn't be nearer the real one than the gap without."], "caution": "The crystal's structure or ground state is in some doubt; see the notes after the results.", "values": {"trapping_energy_eV": 0.0}, "structure": {"cell": {"a": 10.147}, "sites": [["Bi", "24f", 0.0162, 0.1759, 0.3178], ["Si", "2a", 0, 0, 0], ["O", "8c", 0.1972, 0.1972, 0.1972], ["O", "8c", 0.4061, 0.4061, 0.4061], ["O", "24f", 0.0136, 0.3667, 0.7503]], "relaxed_in": "r²SCAN", "starting_structure": "a measured one from the Crystallography Open Database"}, "ground_state": {"method": "r²SCAN", "program": "our DFT code", "energy_above_hull_meV_per_atom": 0, "magnetic_order": "none"}, "notes_on_the_results": {"notes": ["The supercell has 66 atoms, and its images lie 10.1 Å apart. In that cell, at one mean-value k-point, away from Γ, VASP relaxed three starting distortions with PBEsol, in which none bound the electron, and then the likeliest of them with r²SCAN. In r²SCAN, at that k-point, the undistorted cell's lowest empty orbital is 72% on Bi and 28% on O, counting only what lies within spheres about the atoms, which would miss much of it if it is s-like.", "No self-trapped electron was found. Held on a pair of Bi that were 3.58 Å apart, it costs 0.02 eV more than a free electron at the conduction-band bottom, and is on the verge of spreading out. So the trapping energy is given as 0, though that cost is within this method's error. A large polaron, wider than the cell, isn't ruled out.", "The remaining notes are on the crystal's structure and ground state.", "The ground state's band edges weren't searched for again with spin–orbit coupling, so its gap with that may be too wide.", "Without spin–orbit coupling, a wide gap in r²SCAN of an oxide of Bi is typically within about 10% of the measured edge of absorption."]}, "run_times": {"this_property": ["Our DFT code, r²SCAN single point (33 atoms, 5×5×5 k-mesh): 23 s on 16 vCPUs (AMD EPYC).", "Our DFT code, r²SCAN DFPT Γ-point phonons, permittivity and Born charges with their ground state (33 atoms, 3×3×3 k-mesh, further k-points of its own for the field's response): 2.7 min on 16 vCPUs (AMD EPYC).", "pydefect, finite-size charge corrections: 4 s on 4 vCPUs (AMD EPYC)."]}}